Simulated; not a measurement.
{"formula": "VCl2", "space_group": "P-3m1", "property": "relaxed structure and ground state", "method": {"name": "B3LYP", "program": "dft", "in_general": "The crystal is relaxed with density functional theory in a plane-wave PAW code, using B3LYP, a hybrid functional that was fitted to molecules, with a fifth of exact exchange, with spin. DFT starts from a learned potential's guess (PET-MAD or PET-OMat) where that lies near the starting structure, and from the starting structure too where the guess goes far. A few collinear magnetic orders are tried wherever a moment survives, and the relaxation keeps the starting symmetry unless such an order lowers it. All this is at 0 K, for perfectly ordered crystals, without zero-point energy, spin–orbit coupling, a Hubbard U or long-range dispersion forces. Here r²SCAN relaxes each crystal first and searches its magnetic orders. B3LYP then relaxes it again on a coarser k-mesh, and its energy is corrected to the usual mesh by the change that r²SCAN shows between the two. In HSE06, where we tested it, that leaves an error of about 2 meV per atom in an insulator, and up to 20 in a metal. Where both functionals give a crystal no moments and a gap of over 0.15 eV, and r²SCAN shows that the coarser mesh displaces its structure, that is corrected in the same way."}, "caution": "Some of these results are doubtful; see the notes after them.", "structure": {"cell": {"a": 3.686, "c": 9.674}, "sites": [["V", "1a", 0, 0, 0], ["Cl", "2d", "1/3", "2/3", 0.1416]], "relaxed_in": "B3LYP", "starting_structure": "a calculated one from the Materials Project", "before_relaxation": {"space_group": "P-3m1", "cell": {"a": 3.639, "c": 6.091}, "sites": [["V", "1a", 0, 0, 0], ["Cl", "2d", "1/3", "2/3", 0.2217]]}}, "values": {"volume_Å3_per_atom": 37.94, "density_g_per_cm3": 1.78, "band_gap_eV": 4.49, "least_direct_gap_eV": 4.49, "magnetic_order": "antiferromagnetic", "net_spin_moment_μB_per_formula_unit": 0.0, "largest_atomic_spin_moment_μB": 2.52}, "notes_on_the_results": {"notes": ["Relaxed VCl₂: space group P-3m1, 3 atoms in the primitive cell, 37.94 Å³ per atom, 1.78 g/cm³", "Neighbours: V has 6 Cl at 2.53 Å [VCl₆ octahedron, angles 87 to 93°]. Cl has 3 V at 2.53 Å. The shortest V–V distance is 3.69 Å.", "The strongest bonds, judged by their lengths, form layers, and the shortest contact between those is Cl–Cl at 7.25 Å.", "Formation energy: −1.883 eV per atom, from bcc V (space group Im-3m) and Cl₂ molecules.", "Magnetism: antiferromagnetic, with no net moment. Spins are opposed in 2/3 of the V–V pairs at 3.69 Å. The moments within atomic spheres, whose radii are about 0.4 of each atom's shortest bond and so grow with it, are V ±2.52 μB. r²SCAN searched the magnetic orders from nine collinear starts, and its best with opposed spins was then relaxed in B3LYP, as were parallel spins. In B3LYP it lies 22 meV per V below them. In r²SCAN itself, the best order with opposed spins lies 48 meV per V below parallel spins.", "This order strains the crystal by up to 1.0% and shifts atoms by up to 0.03 Å, which is averaged out in the structure above.", "r²SCAN had relaxed the crystal to 22.45 Å³ per atom.", "Band gap (B3LYP): 4.49 eV, direct. That is in the zone of the magnetic cell, which is 4 times as large as the crystal's primitive cell and folds its bands. On this structure r²SCAN's gap is 2.54 eV, and direct."], "on_the_method": {"caveats": ["Its layers, chains or molecules are all but unbound in this functional, so its volume probably depends on where the relaxation stopped."]}}, "run_times": {"this_calculation": ["r²SCAN single point, 15 runs: from 5 s (3 atoms, 196 k-points, spin-polarised) to 17 s (12 atoms, 48 k-points, spin-polarised, light settings) on 4 vCPUs (Intel Xeon), summing to 2.0 min.", "r²SCAN single point, 3 runs (12 atoms, spin-polarised): from 4 s (48 k-points, light settings) to 19 s (90 k-points) on 16 vCPUs, summing to 28 s.", "r²SCAN relaxation, 3 runs (spin-polarised): from 9 s (3 atoms, 196 k-points, 7 steps) to 27 s (6 atoms, 64 k-points, 8 steps) on 4 vCPUs (Intel Xeon), summing to 46 s.", "r²SCAN relaxation, 3 runs (spin-polarised): from 8 s (12 atoms, 36 k-points, 7 steps) to 13 s (12 atoms, 288 k-points, 2 steps) on 16 vCPUs, summing to 33 s.", "B3LYP single point, 3 runs (spin-polarised): from 12 s (3 atoms, 192 k-points) to 54 s (12 atoms, 15 k-points) on 16 vCPUs, summing to 1.9 min.", "PBEsol+U single point, 3 runs (spin-polarised): from 6 s (12 atoms, 9 k-points) to 10 s (12 atoms, 8 k-points) on 4 vCPUs (Intel Xeon), summing to 23 s.", "B3LYP single point, 3 runs (spin-polarised): from 14 s (3 atoms, 192 k-points) to 4.1 min (12 atoms, 48 k-points) on 16 vCPUs, summing to 7.9 min.", "B3LYP relaxation, 6 runs (spin-polarised): from 8 s (3 atoms, 50 k-points, 2 steps) to 10 min (12 atoms, 48 k-points, 28 steps) on 16 vCPUs, summing to 16 min.", "r²SCAN single point with band energies, 3 runs (12 atoms, 90 k-points, spin-polarised): from 9 s (bands at 41 k-points) to 17 s (bands at 59 k-points) on 16 vCPUs (AMD EPYC), summing to 38 s.", "B3LYP single point with band energies (12 atoms, 25 k-points, bands at 6 k-points, spin-polarised): 47 s on 16 vCPUs (Intel Xeon).", "Together these used 7.8 vCPU-hours."]}}